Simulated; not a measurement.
{"formula": "HfZrNi2Sn2", "space_group": "Pm", "property": "refractive index and optical absorption", "method": {"name": "r²SCAN by independent particles, moved to HSE06's gap, without excitons, local fields, phonons or spin–orbit coupling", "program": "dft", "known_error": "In our tests on 54 crystals with direct gaps over 1.2 eV, it missed the refractive index measured below the gap by 3% on average, while Abbe numbers were about a quarter too high, and absorption near the edge was often only half the measured."}, "notes": ["The onsets share the error of HSE06's gap. In our tests on eight compounds of Cr, Fe, Co or Ni without moments, HSE06's gap was always wider than the measured one, by 0.5 to 2.3 eV, about as much as it lay above plain r²SCAN's.", "The remaining notes are on the crystal's structure and ground state.", "In an intermetallic compound, boride, carbide or silicide of a transition metal, the gap in r²SCAN can be too wide as well as too narrow."], "values": {"refractive_index_at_long_wavelengths": 4.42, "electronic_permittivity": 19.5, "refractive_index_at_589_nm": 4.26, "refractive_index_at_589_nm_by_polarisation": {"along b": 4.24, "at 51° from a": 4.26, "at 32° from c": 4.27}, "birefringence_at_long_wavelengths": 0.001, "birefringence_at_589_nm": 0.034, "abbe_number": null, "onset_of_direct_absorption_at_1_per_μm_eV": 1.23, "onset_above_band_gap_eV": 0.71, "onset_of_direct_absorption_at_10_per_μm_eV": 1.45, "direct_absorption_at_589_nm_per_μm": 45, "efficiency_of_an_ideal_solar_cell_0.5_μm_thick_by_direct_absorption_percent": 9.0}, "structure": {"cell": {"a": 8.62, "b": 4.31, "c": 12.93, "beta": 109.47}, "sites": [["Hf", "1a", 0, 0, 0], ["Hf", "1a", 0.2501, 0, 0.5], ["Hf", "1a", 0.5, 0, 0.9996], ["Hf", "1b", 0.125, 0.5, 0.75], ["Zr", "1a", 0.7498, 0, 0.4998], ["Zr", "1b", 0.375, 0.5, 0.2497], ["Zr", "1b", 0.6251, 0.5, 0.7498], ["Zr", "1b", 0.875, 0.5, 0.25], ["Ni", "1a", 0.0639, 0, 0.6256], ["Ni", "1a", 0.3117, 0, 0.1236], ["Ni", "1a", 0.5614, 0, 0.6247], ["Ni", "1a", 0.8121, 0, 0.1237], ["Ni", "1b", 0.1877, 0.5, 0.3757], ["Ni", "1b", 0.4367, 0.5, 0.8753], ["Ni", "1b", 0.6876, 0.5, 0.3749], ["Ni", "1b", 0.9388, 0.5, 0.8754], ["Sn", "1a", 0.125, 0, 0.2499], ["Sn", "1a", 0.374, 0, 0.7502], ["Sn", "1a", 0.6244, 0, 0.2489], ["Sn", "1a", 0.8766, 0, 0.7506], ["Sn", "1b", 0.0017, 0.5, 0.5009], ["Sn", "1b", 0.2497, 0.5, 0.9992], ["Sn", "1b", 0.4988, 0.5, 0.4999], ["Sn", "1b", 0.7498, 0.5, 0.9996]], "relaxed_in": "r²SCAN", "starting_structure": "a calculated one from the Open Quantum Materials Database"}, "ground_state": {"method": "r²SCAN", "program": "dft", "energy_above_hull_meV_per_atom": 0, "magnetic_order": "none"}, "notes_on_the_results": {"notes": ["Every transition is moved down by 0.04 eV, which makes the least direct gap 0.52 eV, as in HSE06. That is also its band gap.", "The transition across r²SCAN's least direct gap, at Γ, is forbidden or nearly so: its Kane energy 2|p|²/m is under 0.01 eV. The first transition at that point whose mean Kane energy is 1 eV or more lies 0.73 eV higher.", "Direct absorption that is under 1 per μm, but can still matter in a thick piece, begins at the least direct gap of 0.52 eV.", "The polarisations' onsets lie close together: their spread, from where one reaches 1 per μm to where all do, is 0.02 eV.", "Up to 8 eV, the mean ε₂, smoothed by 0.1 eV, has peaks of 24 at 1.8 eV and 27 at 3.2 eV.", "Light of 589 nm lies above the direct gap, so the index there is the real part of a complex one, which we haven't tested and which can change fast with the wavelength. The mean index doesn't rise from 656 nm to 486, where it is 4.68 and 4.10, so it has no Abbe number.", "Sunlight (AM1.5G) offers 66.2 mA/cm² above the band gap of 0.52 eV, of which a film 500 nm thick on a mirror, with no reflection at its front, absorbs 39.7. With only the radiative loss of a perfect absorber with that gap, a film's efficiency would be 9.0%."]}, "run_times": {"this_property": ["HSE06 single point with band energies (24 atoms, 50 k-points, bands at 4 k-points): 83 s on 32 vCPUs (AMD EPYC).", "r²SCAN single point with independent-particle optics (24 atoms, 80 k-points, 373 bands, k·p interpolation between the k-points): 3.2 min on 16 vCPUs (AMD EPYC).", "r²SCAN single point with independent-particle optics (24 atoms, 80 k-points, 1 k-point for the optics, 113 empty bands): 97 s on 16 vCPUs (AMD EPYC).", "Together these used 2.0 vCPU-hours."]}}